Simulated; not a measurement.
{"property": "adsorption energy beyond DFT", "adsorbate": "aniline", "adsorbate_name": "aniline", "adsorbate_formula": "C6H7N", "surface": "bare cubic TaN(100), distorted", "series": ["Adsorption of ammonia and the primary amines, RNH2, on bare cubic TaN(100), distorted, changing the group R", "Adsorption of substituted benzenes on bare cubic TaN(100), distorted, changing the substituent", "Adsorption of aniline on the bare (100) faces of cubic nitrides and carbides, changing the compound"], "definition": "The energy of the slab with one adsorbate, less those of the relaxed clean slab and the free adsorbate, so that a negative one means binding. It has no zero-point, thermal or spin–orbit term.", "slab": "The slab was cut from the bulk crystal, with 3 atomic layers. The lowest is held at the bulk's places. The best arrangements from annealing with the learned potential PET-MAD-S were at most 0.01 eV lower in DFT. Its cell has 48 Ta and 48 N, and one adsorbate on one side, which is 0.65 per nm².", "structures": "A value beyond DFT is from single points on r²SCAN+rVV10's lattice and structures, and not at its own minimum. The structure with the adsorbate is the lowest found in which it stays whole, from poses that learned potentials proposed. 5 of its C are each bonded to 1 Ta of the surface.", "methods": {"RPA": "Exact exchange and the RPA's correlation on PBEsol's orbitals, with PAW, cutoffs of 570 eV for the orbitals and 200 eV for the response, and the DFT code's own corrections for that cutoff and for the mesh. It takes the whole slab, without spin, in a cell 20 Å high, with a shifted 2×2 mesh, and the free adsorbate in a box. The slab has Fermi–Dirac smearing of 0.1 eV.", "the functionals": "Plane-wave PAW DFT, with a dipole correction and Gaussian smearing of 0.2 eV, extrapolated to none. r²SCAN+rVV10 relaxed the slabs at a cutoff of 570 eV with a Γ-centred 3×3 mesh. rev-vdW-DF2 and vdW-DF2 each relaxed the lowest structure and its references again, with no search of its own (so a looser form may be lower in it) and with the slab scaled to its own lattice, at 510 eV (570 for vdW-DF2). The free adsorbate is in a box, at Γ with 0.01 eV of smearing, relaxed from a conformer that the learned potential OrbMol chose. The DFT code's cutoffs are the middle of a smooth edge, and its single points have its search for lower electronic states. The slab's runs have no spin."}, "known_errors": {"beyond DFT": "This sort of face and adsorbate is unchecked against measurements. In tests of convergence alone, a finer mesh or a higher response cutoff moved the RPA by 0.01 eV (1%) on average.", "the functionals": "Against 5 measured energies of small molecules on RuO₂, IrO₂ and TiN, r²SCAN+rVV10 failed our check. It missed them by 0.47 eV on average (41% of their mean), mostly binding too strongly. The other methods' errors in the energies were 31% in rev-vdW-DF2, 17% in vdW-DF2 and 36% in RPBE. Against the RPA on its own structures, on Cu, Ru, Mo and TiN, r²SCAN+rVV10 bound molecules more strongly by 0.42 eV on average (44%, in 38 cases), and atoms and radicals by 0.45 eV (12%, in 17). rev-vdW-DF2 did so by 21% and 13%. In 70 random cases, two searches that were at least as thorough as this one differed by over 0.05 eV in five (by up to 1.2 eV, or about 50%), and in a sixth only one of them found a minimum with the molecule whole. So a lower structure is missed in a few per cent or more. In 25 cases, 1.3 to 2 times the area moved the energy by 0.02 eV on average (1%), and 0.19 at most. On ten metallic faces two more held layers moved CO's and O's energies by 0.06 eV on average (2%), and by 0.13 at most. "}, "notes": ["Real cubic TaN has vacancies. This perfect, thin slab distorts, which lifts one top N in four and lowers the energy by about 0.17 eV for each top Ta. That pattern is this cell's, not a measured one, and an adsorbate can change it.", "The energies here count from a higher, metastable form."], "doubts": ["Some of these results are doubtful; see the notes after them."], "adsorption_energy_eV": {"RPA": -2.0, "r²SCAN+rVV10": -2.34, "rev-vdW-DF2": -2.09, "vdW-DF2": -1.04}, "agreement": "All the methods agree on the sign.", "structure": {"about": "In Å, from the slab's nearest atom, with z along the outward normal.", "cell_ang": [[12.409, 0.0, 0.0], [0.0, 12.409, 0.0], [0.0, 0.0, 26.0]], "adsorbate": ["N -4.23 1.36 3.17", "C -3.04 1.40 2.54", "C -2.48 2.69 2.20", "C -0.96 2.72 2.22", "C -0.26 1.52 2.37", "C -0.85 0.23 2.16", "C -2.38 0.17 2.21", "H -4.74 0.48 3.16", "H -4.82 2.18 3.11", "H -2.92 3.49 2.79", "H -0.51 3.62 2.63", "H 0.78 1.56 2.68", "H -0.36 -0.58 2.71", "H -2.77 -0.68 2.77"], "nearest_atoms_of_the_slab": ["Ta 0.00 0.00 0.00", "Ta -3.20 3.06 -0.04", "Ta -3.18 -0.20 -0.04", "Ta 0.00 2.84 -0.01", "N 1.69 1.43 0.26", "N -1.66 1.43 -0.19", "N -4.69 1.43 0.15", "N -1.58 4.58 -0.04", "N -1.57 -1.72 -0.03", "N -4.73 4.55 0.44", "N -4.72 -1.68 0.47", "N 1.46 4.53 0.23", "N 1.46 -1.67 0.23", "Ta -6.14 3.02 -0.14", "Ta -6.12 -0.17 -0.13", "Ta 0.08 6.19 -0.11", "Ta -3.25 -3.13 -0.12", "Ta -3.25 6.00 -0.13", "Ta 3.00 3.05 -0.15"]}, "notes_on_the_results": {"doubts": ["In the runs for the RPA, the DFT code warned of density in vacuum."]}, "run_times": ["the RPA on PBEsol's orbitals, in the DFT code (110 atoms): 3,131 s on one H100.", "the RPA on PBEsol's orbitals, in the DFT code, 2 runs (14 to 96 atoms): 38 to 545 s each on one H200."]}